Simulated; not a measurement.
{"series": "Wet etching by H₂O₂, as an oxidant, with no further water molecules: MH–H with two M′H₃ groups", "what_changes": "the elements M and M′", "about": "These values are gathered from the members' own records, and the series may have further members that aren't given here. A pair of members is compared in the methods that have both. The methods disagree on it if two put it in opposite orders, each by more than any stated margin, and it's otherwise too close to tell if one is within that margin. Signs are counted likewise. A percentage is null where the mean size is within the margin. Agreement between methods doesn't show that they're right.", "quantities": [{"quantity": "the free-energy barrier at 25 °C, in kJ/mol, as the largest rise from the separate reactants, their complex or an intermediate", "methods_and_checks": ["Each cluster is a free molecule, whose name gives the bond that breaks after a dash, or as atoms 1 and 2 of its SMILES, and one step's rate isn't a film's etch rate. The functionals' values are def2-TZVPD single points by PySCF 2.15.1, in SMD water unless another continuum is named, on B3LYP-D4's structures, which a learned potential proposed, and with B3LYP-D4's vibrations. Any CCSD(T) is Psi4 1.11's DLPNO, with MP2's correction to the basis limit and ωB97M-V's solvation. The separate reactants are the cluster alone, and the etchant with its waters, each at 1 mol/L but for water, which is pure. Every method's barrier is along the path whose top is the lowest found by ωB97M-V, though it may start from a minimum beside that path, and every method's highest free energy is on that same path, which needn't be the lowest by the other methods. These calculations missed their check against measurements. ωB97M-V's barriers are 13 kJ/mol (17%) off on average for molecules in water, and order 49 of 53 clearly different pairs rightly, but its differences are about as far off as the measured ones are large. Against films' etch rates it's 27 kJ/mol (30%) off for Si, Ge and their compounds, and 44 (54%) too low for metals' oxides. It orders only 24 of 35 clear pairs of films rightly, and wrongly makes nitride faster than silica in dilute HF, and Ge slower than Si in H₂O₂.", "In our oxidations by peroxides, ωB97M-V is on average 14 kJ/mol (about 12% of the barrier) above CCSD(T) at 100 highest saddles whose O–O is over 1.7 Å, by up to 49, but on average level with it at 292 shorter ones. So a barrier with a long O–O is probably too high, and its choice between two mechanisms with unlike O–O lengths is unreliable.", "The products' complex is the lowest oxidised form that was found, which may lie further steps beyond the last saddle."], "members": [{"member": "SiH(SiH₃)₂–H", "note": "Oxidation in one step. Its record lists a doubt.", "ωB97M-V": 168.5, "LC-ωPBE-D3(BJ)": 188.4, "ωB97M-V in C-PCM": 176.6}, {"member": "GeH(GeH₃)₂–H", "note": "Oxidation in one step. Its record lists a doubt.", "ωB97M-V": 162.6, "PBE0-D3(BJ)": 124.3, "r²SCAN-D4": 85.5, "LC-ωPBE-D3(BJ)": 186.7, "ωB97M-V in C-PCM": 171.0}]}, {"quantity": "the path's highest free energy above the separate reactants at 25 °C, in kJ/mol", "methods_and_checks": ["Each cluster is a free molecule, whose name gives the bond that breaks after a dash, or as atoms 1 and 2 of its SMILES, and one step's rate isn't a film's etch rate. The functionals' values are def2-TZVPD single points by PySCF 2.15.1, in SMD water unless another continuum is named, on B3LYP-D4's structures, which a learned potential proposed, and with B3LYP-D4's vibrations. Any CCSD(T) is Psi4 1.11's DLPNO, with MP2's correction to the basis limit and ωB97M-V's solvation. The separate reactants are the cluster alone, and the etchant with its waters, each at 1 mol/L but for water, which is pure. Every method's barrier is along the path whose top is the lowest found by ωB97M-V, though it may start from a minimum beside that path, and every method's highest free energy is on that same path, which needn't be the lowest by the other methods. These calculations missed their check against measurements. ωB97M-V's barriers are 13 kJ/mol (17%) off on average for molecules in water, and order 49 of 53 clearly different pairs rightly, but its differences are about as far off as the measured ones are large. Against films' etch rates it's 27 kJ/mol (30%) off for Si, Ge and their compounds, and 44 (54%) too low for metals' oxides. It orders only 24 of 35 clear pairs of films rightly, and wrongly makes nitride faster than silica in dilute HF, and Ge slower than Si in H₂O₂.", "In our oxidations by peroxides, ωB97M-V is on average 14 kJ/mol (about 12% of the barrier) above CCSD(T) at 100 highest saddles whose O–O is over 1.7 Å, by up to 49, but on average level with it at 292 shorter ones. So a barrier with a long O–O is probably too high, and its choice between two mechanisms with unlike O–O lengths is unreliable.", "The products' complex is the lowest oxidised form that was found, which may lie further steps beyond the last saddle."], "members": [{"member": "SiH(SiH₃)₂–H", "ωB97M-V": 168.5, "LC-ωPBE-D3(BJ)": 188.4, "ωB97M-V in C-PCM": 176.6}, {"member": "GeH(GeH₃)₂–H", "ωB97M-V": 162.6, "PBE0-D3(BJ)": 124.3, "r²SCAN-D4": 85.5, "LC-ωPBE-D3(BJ)": 186.7, "ωB97M-V in C-PCM": 171.0}]}, {"quantity": "the free energy of the whole reaction with the neutral reagent, between separate molecules with no explicit water at 25 °C, in kJ/mol", "methods_and_checks": ["Each cluster is a free molecule, whose name gives the bond that breaks after a dash, or as atoms 1 and 2 of its SMILES, and one step's rate isn't a film's etch rate. The functionals' values are def2-TZVPD single points by PySCF 2.15.1, in SMD water unless another continuum is named, on B3LYP-D4's structures, which a learned potential proposed, and with B3LYP-D4's vibrations. Any CCSD(T) is Psi4 1.11's DLPNO, with MP2's correction to the basis limit and ωB97M-V's solvation. The separate reactants are the cluster alone, and the etchant with its waters, each at 1 mol/L but for water, which is pure.", "Against eight measured equilibria, ωB97M-V's net reactions are 28 kJ/mol (109%) too favourable for the four in which HF replaces a borate's OH, and 6 (47%) off on average for the rest."], "members": [{"member": "SiH(SiH₃)₂–H", "ωB97M-V": -398.8, "PBE0-D3(BJ)": -393.0, "r²SCAN-D4": -395.1, "LC-ωPBE-D3(BJ)": -399.4, "CCSD(T)": -409.6, "ωB97M-V in C-PCM": -396.2}, {"member": "GeH(GeH₃)₂–H", "ωB97M-V": -351.1, "PBE0-D3(BJ)": -346.7, "r²SCAN-D4": -348.1, "LC-ωPBE-D3(BJ)": -351.4, "CCSD(T)": -360.8, "ωB97M-V in C-PCM": -342.4}], "agreement": {"margin": 4.0, "all methods": {"on_each_member's_sign": {"agree": 2, "disagree": 0}, "on_each_pair's_order": {"agree": 1, "disagree": 0}}, "PBE0-D3(BJ) against ωB97M-V": {"on_each_member's_sign": {"agree": 2, "disagree": 0}, "on_each_pair's_order": {"agree": 1, "disagree": 0}, "mean_difference": 5.1, "mean_absolute_difference_as_percent_of_the_mean_size": 1.4, "mean_absolute_difference_in_changes_between_members_as_percent_of_their_mean_size": 2.9}, "r²SCAN-D4 against ωB97M-V": {"on_each_member's_sign": {"agree": 2, "disagree": 0}, "on_each_pair's_order": {"agree": 1, "disagree": 0}, "mean_difference": 3.35, "mean_absolute_difference_as_percent_of_the_mean_size": 0.9, "mean_absolute_difference_in_changes_between_members_as_percent_of_their_mean_size": 1.5}, "LC-ωPBE-D3(BJ) against ωB97M-V": {"on_each_member's_sign": {"agree": 2, "disagree": 0}, "on_each_pair's_order": {"agree": 1, "disagree": 0}, "mean_difference": -0.45, "mean_absolute_difference_as_percent_of_the_mean_size": 0.1, "mean_absolute_difference_in_changes_between_members_as_percent_of_their_mean_size": 0.6}, "CCSD(T) against ωB97M-V": {"on_each_member's_sign": {"agree": 2, "disagree": 0}, "on_each_pair's_order": {"agree": 1, "disagree": 0}, "mean_difference": -10.2, "mean_absolute_difference_as_percent_of_the_mean_size": 2.7, "mean_absolute_difference_in_changes_between_members_as_percent_of_their_mean_size": 2.3}, "ωB97M-V in C-PCM against ωB97M-V": {"on_each_member's_sign": {"agree": 2, "disagree": 0}, "on_each_pair's_order": {"agree": 1, "disagree": 0}, "mean_difference": 5.65, "mean_absolute_difference_as_percent_of_the_mean_size": 1.5, "mean_absolute_difference_in_changes_between_members_as_percent_of_their_mean_size": 12.8}}}]}